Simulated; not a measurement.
{"formula": "LuRh2", "space_group": "Fd-3m", "property": "relaxed structure and ground state", "method": {"name": "r²SCAN0", "program": "dft", "in_general": "The crystal is relaxed with density functional theory in a plane-wave PAW code, using r²SCAN0, a hybrid of r²SCAN with a quarter of exact exchange, with spin. DFT starts from a learned potential's guess (PET-MAD or PET-OMat) where that lies near the starting structure, and from the starting structure too where the guess goes far. A few collinear magnetic orders are tried wherever a moment survives, and the relaxation keeps the starting symmetry unless such an order lowers it. All this is at 0 K, for perfectly ordered crystals, without zero-point energy, spin–orbit coupling, a Hubbard U or long-range dispersion forces. Here r²SCAN relaxes each crystal first and searches its magnetic orders. r²SCAN0 then relaxes it again on a coarser k-mesh, and its energy is corrected to the usual mesh by the change that r²SCAN shows between the two. In HSE06, where we tested it, that leaves an error of about 2 meV per atom in an insulator, and up to 20 in a metal. Where both functionals give a crystal no moments and a gap of over 0.15 eV, and r²SCAN shows that the coarser mesh displaces its structure, that is corrected in the same way."}, "notes": ["r²SCAN0 began from r²SCAN's result, and ran on a coarser k-mesh. Its energy is corrected to the usual mesh by the change that r²SCAN shows between the two, which in a metal leaves it uncertain by 5 to 20 meV per atom."], "caution": "Some of these results are doubtful; see the notes after them.", "structure": {"origin_choice": 2, "cell": {"a": 7.374}, "sites": [["Lu", "8a", 0.125, 0.125, 0.125], ["Rh", "16d", 0.5, 0.5, 0.5]], "relaxed_in": "r²SCAN0", "starting_structure": "a measured one from the Crystallography Open Database", "before_relaxation": {"space_group": "Fd-3m", "origin_choice": 2, "cell": {"a": 7.416}, "sites": [["Lu", "8a", 0.125, 0.125, 0.125], ["Rh", "16d", 0.5, 0.5, 0.5]]}}, "values": {"volume_Å3_per_atom": 16.71, "density_g_per_cm3": 12.61, "formation_energy_eV_per_atom": -0.914, "band_gap_eV": 0.0, "magnetic_order": "none"}, "measured": ["Measured at an unlisted temperature: a = 7.416 Å (Transactions of the Metallurgical Society of AIME 236, 1509, 1966; COD 1537888). The relaxed volume is 1.7% smaller."], "notes_on_the_results": {"notes": ["Relaxed LuRh₂: space group Fd-3m, 6 atoms in the primitive cell, 16.71 Å³ per atom, 12.61 g/cm³", "Neighbours: Lu has 12 Rh at 3.06 Å and 4 Lu at 3.19 Å. Rh has 6 Rh at 2.61 Å and 6 Lu at 3.06 Å [icosahedron].", "Formation energy: −0.914 eV per atom, from hcp Lu (space group P6_3/mmc, ferromagnetic in the lowest state that our search found in r²SCAN0, unlike the real metal) and fcc Rh (space group Fm-3m).", "Magnetism: no moments. No lower state with moments came from a search in r²SCAN, or from a start with high spins in r²SCAN0.", "A second start, with a U on the open shells, didn't converge in at least one of the states that were compared. So a lower state may have been missed, which can lie 0.2 eV per atom below this one.", "r²SCAN had relaxed the crystal to 16.99 Å³ per atom.", "Band gap (r²SCAN0): none, so it is a metal."]}, "run_times": {"this_calculation": ["r²SCAN single point, 7 runs (6 atoms): from 3 s (7×7×7 k-mesh, light settings) to 12 s (1,024 k-points) on 4 vCPUs, summing to 47 s.", "r²SCAN relaxation (6 atoms, 7×7×7 k-mesh, 4 steps): 4 s on 4 vCPUs (AMD EPYC).", "r²SCAN0 single point, 2 runs (6 atoms, 5×5×5 k-mesh): 26 s and 42 s (spin-polarised) on 16 vCPUs (AMD EPYC).", "r²SCAN0 single point, with its SCF unconverged, 2 runs (6 atoms, 5×5×5 k-mesh, spin-polarised): 19 to 40 s each on 16 vCPUs (AMD EPYC).", "r²SCAN0 relaxation (6 atoms, 5×5×5 k-mesh, 5 steps): 58 s on 16 vCPUs (AMD EPYC).", "Together these used 53 vCPU-minutes."]}}